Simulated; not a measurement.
{"formula": "YOF", "space_group": "P4/nmm", "property": "surface energy and band edges", "of": {"face": "(1 0 1)", "termination": "OF, with Y at 0.66 Å beneath it as cut"}, "method": {"name": "r²SCAN on a slab, with HSE06 for the band edges that are marked so", "program": "dft", "known_error": "In our tests on ten faces, ionisation energies were on average 0.4 eV off in HSE06 and 0.8 in r²SCAN, and up to 1.1 and 1.7 too low (MgO), and seven faces' affinities 0.3 and 0.4 eV off on average, and up to 0.9 and 1.2; the surface energy is untested."}, "notes": ["The band edges are the crystal's own, and leave out the face's states in the gap.", "The cut breaks 7.8 Y–F (2.48 Å) and 7.8 Y–O (2.24 Å) bonds per nm², for the two new faces together.", "The slab is bare and stoichiometric. A learned potential (PET-OMat) chose its cut and starting positions, from which r²SCAN relaxed it, with its middle held. A reconstruction may have been missed.", "The remaining notes are on the crystal's structure and ground state.", "A real form can lie above another if it is made at high pressure or temperature. DFT can also misrank two forms, as r²SCAN puts rutile above anatase, and hcp Co above bcc.", "The gap in r²SCAN is typically 20 to 30% too narrow, by our tests."], "caution": "Some of these results are doubtful; see the notes after them.", "values": {"surface_energy_J_per_m2": 0.82, "ionisation_energy_eV": 6.43, "electron_affinity_eV": 0.84, "ionisation_energy_hse06_eV": 7.14, "electron_affinity_hse06_eV": 0.51, "gap_at_face_eV": 5.11, "filled_surface_states_above_valence_top_eV": 0.15, "empty_surface_states_below_conduction_bottom_eV": 0.34, "tensile_surface_stress_averaged_over_directions_N_per_m": 2.6, "outer_atoms_move_out_from_slab_middle_A": {"O": 0.0, "F": -0.06}}, "structure": {"origin_choice": 2, "cell": {"a": 3.833, "c": 5.45}, "sites": [["Y", "2c", 0.25, 0.25, 0.2113], ["O", "2a", 0.75, 0.25, 0], ["F", "2b", 0.75, 0.25, 0.5]], "relaxed_in": "r²SCAN", "starting_structure": "a calculated one from the Materials Project", "slab": {"atoms": 42, "thickness_A": 21.9, "surface_cell": {"a": 3.83, "b": 6.66, "gamma": 90.0}}}, "ground_state": {"method": "r²SCAN", "program": "dft", "energy_above_hull_meV_per_atom": 17, "magnetic_order": "none"}, "notes_on_the_results": {"notes": ["The lowest of the face's empty states lies only 1.18 eV under the vacuum level, and so may reach well outside the face.", "The remaining notes are on the crystal's structure and ground state.", "The crystal lies 17 meV per atom above another structure of this formula, a measured one (COD 2106385) in space group R-3m."]}, "run_times": {"this_property": ["The learned potential PET-OMat, first guess at the structure, which DFT may not use (6 atoms): 9 s on 4 vCPUs (Intel Xeon).", "The learned potential PET-OMat, screening and relaxations of candidate slabs, 3 runs (at most 128 atoms): from 34 s (1 face) to 4.6 min (12 faces) on 16 vCPUs (AMD EPYC), summing to 6.1 min.", "r²SCAN relaxation in a fixed cell, 8 runs (cell with vacuum): from 7 s (18 atoms, 25 k-points, 4 steps) to 43 s (72 atoms, 10 k-points, 6 steps) on 16 vCPUs, summing to 2.1 min.", "r²SCAN single point, 5 runs (cell with vacuum): from 8 s (36 atoms, 24 k-points) to 38 s (72 atoms, 12 k-points) on 16 vCPUs (AMD EPYC), summing to 88 s.", "r²SCAN single point, 11 runs: from 4 s (6 atoms, 168 k-points) to 39 s (48 atoms, 8 k-points, cell with vacuum) on 4 vCPUs (AMD EPYC), summing to 2.4 min.", "r²SCAN single point with band energies, 4 runs (cell with vacuum): from 13 s (24 atoms, 36 k-points, bands at 39 k-points) to 75 s (72 atoms, 12 k-points, bands at 21 k-points) on 16 vCPUs (AMD EPYC), summing to 2.2 min.", "r²SCAN single point with band energies, 2 runs (6 atoms, bands at 1 k-point): 4 s (64 k-points) and 4 s (108 k-points) on 4 vCPUs (AMD EPYC).", "HSE06 single point with band energies (6 atoms, 64 k-points, bands at 4 k-points): 8 s on 16 vCPUs (AMD EPYC).", "HSE06 single point, 4 runs (cell with vacuum): from 56 s (18 atoms, 16 k-points) to 12 min (48 atoms, 8 k-points) on 16 vCPUs (AMD EPYC), summing to 18 min.", "Together these used 8.3 vCPU-hours.", "These runs were for 4 cuts of its faces together."]}}